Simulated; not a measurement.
{"formula": "TiAgIn", "space_group": "Cmcm", "property": "Bader charges", "method": {"name": "r²SCAN, with Bader's analysis of the density", "program": "our DFT code", "known_error": "In our tests on over 100 crystals, our DFT code's and VASP's mean charges of an element differed by 0.01 e in the median, and by about 0.3 e at most, in perchlorates, where our DFT code's match a calculation with all the electrons."}, "notes": ["A Bader charge is not an oxidation state: in a salt it's usually smaller, and in an alloy it also counts how the atoms share the space.", "Our own script averages the atoms' charges, and gives any maximum of the density on a bond between two like atoms of a non-metal or metalloid to those atoms.", "Electrons between the atoms, as in an electride, count as an atom's unless the density has a maximum there."], "caution": "The crystal's structure or ground state is in some doubt; see the notes after the results.", "structure": {"cell": {"a": 4.292, "b": 12.21, "c": 4.23}, "sites": [["Ti", "4c", 0, 0.0822, 0.25], ["Ag", "4c", 0, 0.7504, 0.25], ["In", "4c", 0, 0.4089, 0.25]], "relaxed_in": "r²SCAN", "starting_structure": "a calculated one from the Alexandria database"}, "values": {"mean_charges_e": {"Ti": 1.0, "Ag": -0.59, "In": -0.4}, "mean_basin_volumes_Å3": {"Ti": 13.4, "Ag": 20.1, "In": 21.9}}, "ground_state": {"method": "r²SCAN", "program": "our DFT code", "energy_above_hull_meV_per_atom": 64, "magnetic_order": "antiferromagnetic"}, "notes_on_the_results": {"notes": ["The remaining notes are on the crystal's structure and ground state.", "Only some starts reach its moments, and DFT often gives such a metal moments that the real one lacks, so this one's may not be real.", "In its magnetic order, a distortion strains the crystal by up to 0.5%, which is averaged out in the structure that is given."]}, "run_times": {"this_property": ["Our DFT code, r²SCAN single point with Bader charges (12 atoms, 384 k-points, spin-polarised): 26 s on 16 vCPUs (AMD EPYC)."]}}